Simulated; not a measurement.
{"formula": "SrIr2B2", "space_group": "Fddd", "property": "surface energy and work function", "of": {"face": "(1 1 1)", "termination": "Sr, with B at 0.35 Å beneath it as cut"}, "method": {"name": "r²SCAN on a slab", "program": "dft", "known_error": "In our r²SCAN tests, work functions were 0.2 eV too low on average and up to 0.7 (37 faces of 16 crystals), and five elements' mean surface energies within 21% of measurement; compounds' are untested."}, "notes": ["The surface stress is rough: in our test on one face of a metal, it went from 0.8 to 1.9 N/m with the mesh and the thickness.", "The cut breaks 24.1 Sr–B (3.07 to 3.45 Å), 18.1 Sr–Ir (3.08 to 3.34 Å), 6.0 Ir–B (2.11 Å) and 3.0 Ir–Ir (2.80 Å) bonds per nm², for the two new faces together.", "The slab is bare and stoichiometric. A learned potential (PET-OMat) chose its cut and starting positions, from which r²SCAN relaxed it. A reconstruction may have been missed, and no other thickness was tried.", "The values leave out spin–orbit coupling."], "values": {"surface_energy_J_per_m2": 1.3, "work_function_eV": 2.77, "tensile_surface_stress_averaged_over_directions_N_per_m": 1.8, "outer_atoms_move_out_from_slab_middle_A": {"Sr": 0.14}}, "structure": {"origin_choice": 2, "cell": {"a": 6.064, "b": 9.42, "c": 10.707}, "sites": [["Sr", "8a", 0.125, 0.125, 0.125], ["Ir", "16g", 0.125, 0.125, 0.4941], ["B", "16f", 0.125, 0.4512, 0.125]], "relaxed_in": "r²SCAN", "starting_structure": "a measured one from the Crystallography Open Database", "slab": {"atoms": 30, "thickness_A": 13.8, "surface_cell": {"a": 5.6, "b": 6.15, "gamma": 105.5}}}, "ground_state": {"method": "r²SCAN", "program": "dft", "energy_above_hull_meV_per_atom": 0, "magnetic_order": "none"}, "run_times": {"this_property": ["The learned potential PET-OMat, first guess at the structure, which DFT may not use (10 atoms): 9 s on 4 vCPUs (AMD EPYC).", "The learned potential PET-OMat, screening and relaxations of candidate slabs, 3 runs (at most 112 atoms): from 39 s (1 face) to 3.3 min (13 faces) on 16 vCPUs (AMD EPYC), summing to 5.0 min.", "r²SCAN relaxation in a fixed cell, 3 runs (30 atoms, cell with vacuum, 5 steps): from 37 s (36 k-points) to 45 s (49 k-points) on 16 vCPUs (AMD EPYC), summing to 2.0 min.", "r²SCAN single point, 6 runs: from 23 s (10 atoms, 1,134 k-points) to 60 s (30 atoms, 81 k-points, cell with vacuum) on 16 vCPUs (AMD EPYC), summing to 4.2 min.", "Together these used 3.0 vCPU-hours.", "These runs were for 3 cuts of its faces together."]}}